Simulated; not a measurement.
{"formula": "AgSbS2", "space_group": "Pnma", "property": "effective masses", "method": {"name": "r²SCAN without spin–orbit coupling or phonons, as the bare bands' conductivity masses, averaged over each edge's carriers at 300 K", "program": "The DFT code and BoltzTraP2 26.3.1", "known_error": "In our tests against HSE06 with spin–orbit coupling, r²SCAN's mean masses were 8% off for the electrons of 12 semiconductors and 13% off for the holes of nine, which were mostly too light."}, "notes": ["The layers lie in the ab plane.", "By the lengths of its bonds it only just counts as layered, so the mass within its layers needn't be that of separate sheets.", "A carrier's mass is the harmonic mean over directions.", "The distance to the next band is the least at one k-point, among the states within 0.1 eV of the edge.", "Spin–orbit coupling on its heavy atoms can change the masses markedly.", "Coordinates of k are in the reciprocal axes of the conventional cell.", "The remaining notes are on the crystal's structure and ground state.", "r²SCAN puts Cu's and Ag's filled d levels too high, so such a compound's gap is typically 0.6 to 1.1 eV too narrow, and can close."], "caution": "The crystal's structure or ground state is in some doubt; see the notes after the results.", "values": {"electron_mass_mₑ": 0.43, "electron_masses_by_direction_mₑ": {"along b": 0.17, "along a": 1.4, "along c": 1.9}, "electron_mass_within_layers_mₑ": 0.31, "electron_density_of_states_mass_mₑ": 1.1, "effective_density_of_conduction_states_at_300_K_per_cm3": 2.9e+19, "conduction_bottom_at": "near k = (0.2, 0, 0)", "distance_to_the_next_conduction_band_eV": 0.0, "hole_mass_mₑ": 1.9, "hole_masses_by_direction_mₑ": {"along c": 1.2, "along b": 1.9, "along a": 4.8}, "hole_mass_within_layers_mₑ": 2.7, "hole_density_of_states_mass_mₑ": 4.5, "effective_density_of_valence_states_at_300_K_per_cm3": 2.4e+20, "valence_top_at": "near k = (0.08, 0.05, 0)", "distance_to_the_next_valence_band_eV": 0.0}, "structure": {"cell": {"a": 6.287, "b": 3.887, "c": 15.646}, "sites": [["Ag", "4c", 0.2281, 0.25, 0.1765], ["Sb", "4c", 0.2496, 0.25, 0.9396], ["S", "4c", 0.1336, 0.25, 0.5817], ["S", "4c", 0.3217, 0.25, 0.3335]], "relaxed_in": "r²SCAN", "starting_structure": "a calculated one from the Open Quantum Materials Database"}, "ground_state": {"method": "r²SCAN", "program": "dft", "energy_above_hull_meV_per_atom": 16, "magnetic_order": "none"}, "notes_on_the_results": {"notes": ["The remaining notes are on the crystal's structure and ground state.", "The crystal lies 16 meV per atom above another structure of this formula, a measured one (COD 9002733) in space group C2/c."]}, "run_times": {"this_property": ["r²SCAN single point with band energies, 6 runs (16 atoms, 24 k-points): from 8 s (bands at 36 k-points) to 32 s (bands at 320 k-points) on 16 vCPUs (AMD EPYC), summing to 2.0 min.", "r²SCAN single point with band energies (16 atoms, 24 k-points, bands at 1 k-point): 21 s on 4 vCPUs (Intel Xeon).", "BoltzTraP2, band interpolation and Boltzmann transport (16 atoms, 11 bands, 690 irreducible k-points): 22 s on 4 vCPUs (AMD EPYC).", "Together these used 35 vCPU-minutes."]}}